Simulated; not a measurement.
{"formula": "AuSc6Se3S2", "space_group": "C2/m", "property": "relaxed structure and formation energy", "method": {"name": "r²SCAN", "program": "our DFT code", "known_error": "On compounds other than oxides and halides in our tests, it missed measured formation enthalpies by 0.06 eV per atom and volumes by 1.6% on average. Its competing phases and elements may have used any of our builds. Put on one zero, their energies agreed within 0.13 meV per atom in nine of ten, but about one magnetic run in fifty ended in another state."}, "notes": ["A learned potential took the relaxation's first steps, and DFT finished it. No distortion of lower symmetry was looked for, except any that an order of spins or orbitals brings, so the crystal may be unstable against one.", "The values with spin–orbit coupling rest on a further run, with no atom moved. All the others leave it out. In our tests on six compounds, our DFT code and VASP differed by 0.01 eV per atom on average in the coupling's effect on the formation energy.", "The hull is built from a list of measured and predicted phases of these elements, in the same method. Most of those were relaxed by a learned potential and then loosely by DFT, which in a few left the potential's cell as it was.", "In our tests the cohesive energies of 22 transition metals missed by 0.4 eV per atom on average, and a compound carries its elements' errors in proportion.", "The states at the Fermi level are averaged over about 0.1 eV.", "A label such as Sc1 counts that element's sites, in the structure's order.", "The formation energy is relative to fcc Au, hcp Sc (ferromagnetic in r²SCAN, unlike the real metal; the moments lower that metal by about 40 meV per Sc atom), trigonal Se and orthorhombic S₈.", "Our list of phases has no other structure of this formula, so none was compared."], "structure": {"cell": {"a": 6.618, "b": 11.452, "c": 6.626, "beta": 109.33}, "sites": [["Au", "2a", 0, 0, 0], ["Sc", "4i", 0.261, 0, 0.7644], ["Sc", "8j", 0.2516, 0.33, 0.7629], ["Se", "2d", 0, 0.5, 0.5], ["Se", "4h", 0, 0.1664, 0.5], ["S", "4g", 0, 0.3338, 0]], "relaxed_in": "r²SCAN", "before_relaxation": {"source": "a calculated one from the Alexandria database", "space_group": "C2/m", "cell": {"a": 6.628, "b": 11.494, "c": 6.622, "beta": 109.53}, "sites": [["Au", "2a", 0, 0, 0], ["Sc", "4i", 0.2684, 0, 0.7641], ["Sc", "8j", 0.2477, 0.326, 0.7612], ["Se", "2d", 0, 0.5, 0.5], ["Se", "4h", 0, 0.1635, 0.5], ["S", "4g", 0, 0.3337, 0]]}}, "values": {"formation_energy_eV_per_atom": -1.748, "energy_above_hull_meV_per_atom": 46, "cohesive_energy_eV_per_atom": 5.17, "band_gap_eV": 0.0, "states_at_fermi_level_per_eV_per_atom": 0.41, "unenhanced_sommerfeld_coefficient_mJ_per_K2_per_mol_of_atoms": 0.96, "density_g_per_cm3": 5.38, "volume_Å3_per_atom": 19.74, "magnetic_order": "none", "formation_energy_with_spin_orbit_eV_per_atom": -1.761, "band_gap_with_spin_orbit_eV": 0.0, "states_at_fermi_level_with_spin_orbit_per_eV_per_atom": 0.36, "dimensions_of_bonding": 3, "is_polar": false, "nearest_neighbours_Å": {"Sc–S": 2.63, "Au–Sc": 2.68, "Sc–Se": 2.72}, "neighbours": {"Au": "6 Sc (2 at 2.68 and 4 at 2.69 Å) [octahedron]", "Sc1": "2 S at 2.63 Å, 1 Au at 2.68 Å, 3 Se (1 at 2.72 and 2 at 2.77 Å) and 7 Sc at 3.63 to 3.79 Å", "Sc2": "2 S at 2.64 Å, 1 Au at 2.69 Å, 3 Se (1 at 2.72, 1 at 2.76 and 1 at 2.77 Å) and 7 Sc at 3.64 to 3.79 Å", "Se1": "6 Sc (2 at 2.72 and 4 at 2.77 Å)", "Se2": "6 Sc (2 at 2.72, 2 at 2.76 and 2 at 2.77 Å)", "S": "6 Sc (2 at 2.63 and 4 at 2.64 Å)"}, "lowest_mixture_of_other_formulas": [{"formula": "Sc2SeS", "space_group": "P6_3/mmc", "share_of_atoms": 0.667, "formation_energy_eV_per_atom": -2.017, "structure_is_by_analogy": true}, {"formula": "ScSe", "space_group": "P6_3/mmc", "share_of_atoms": 0.167, "formation_energy_eV_per_atom": -1.836, "structure_is_by_analogy": true}, {"formula": "ScAu", "space_group": "Cmcm", "share_of_atoms": 0.167, "formation_energy_eV_per_atom": -0.86, "structure_is_by_analogy": true}], "energy_above_that_mixture_meV_per_atom": 46}, "notes_on_the_results": {"notes": ["Through its 3 Se and 2 S, each Sc shares edges with 8 Sc, and corners with 9 Sc (Sc–S/Se–Sc 89 to 180°). That count leaves out Au.", "The ScSe in the mixture lies 33 meV per atom below a measured form, which is in space group Fm-3m (COD 1537916).", "The ScAu in the mixture lies 5 meV per atom below a measured form, which is in space group Pm-3m (COD 1510291).", "No lower state came from starting with parallel spins."]}, "run_times": {"relaxation_and_ground_state": ["The learned potential PET-MAD, first guess at the structure, which DFT may not use (12 atoms): 20 s on 4 vCPUs (AMD EPYC).", "Our DFT code, r²SCAN single point, 2 runs (12 atoms): 16 s (135 k-points, light settings) and 28 s (36 k-points, spin-polarised) on 4 vCPUs (AMD EPYC).", "Our DFT code, r²SCAN single point, 3 runs (12 atoms): from 10 s (135 k-points, spin-polarised, light settings) to 15 s (448 k-points) on 16 vCPUs (AMD EPYC), summing to 36 s.", "Our DFT code, r²SCAN relaxation (12 atoms, 192 k-points, 5 steps): 12 s on 16 vCPUs (AMD EPYC).", "Our DFT code, r²SCAN single point with band energies (12 atoms, 192 k-points, bands at 276 k-points): 26 s on 16 vCPUs (AMD EPYC).", "Our DFT code, r²SCAN single point with density of states (12 atoms, 84 k-points, 672-point k-mesh for the density of states): 15 s on 16 vCPUs (AMD EPYC).", "Our DFT code, r²SCAN+SOC single point with density of states (12 atoms, 84 k-points, 672-point k-mesh for the density of states): 55 s on 16 vCPUs (AMD EPYC).", "Together these used 43 vCPU-minutes."]}}